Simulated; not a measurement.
{"formula": "Ba2ZnHfTe5", "space_group": "Cmc2_1", "property": "relaxed structure and formation energy", "method": {"name": "r²SCAN+rVV10", "program": "dft"}, "notes": ["A learned potential took the relaxation's first steps, and DFT finished it. No distortion of lower symmetry was looked for, except any that an order of spins or orbitals brings, so the crystal may be unstable against one.", "The values with spin–orbit coupling rest on a further run, with no atom moved. All the others leave it out.", "The hull is built from a list of measured and predicted phases of these elements, in the same method. Most of those were relaxed by a learned potential and then loosely by DFT, which in a few left the potential's cell as it was.", "In our tests the cohesive energies of 22 transition metals missed by 0.4 eV per atom on average, and a compound carries its elements' errors in proportion.", "A label such as Ba1 counts that element's sites, in the structure's order.", "The formation energy is relative to bcc Ba, hcp Zn, hcp Hf and trigonal Te.", "Our list of phases has no other structure of this formula, so none was compared.", "Its band edges weren't searched for again with spin–orbit coupling, so its gap with that may be too wide. Its two gaps alone don't show whether spin–orbit coupling has inverted the bands.", "With spin–orbit coupling a gap in r²SCAN+rVV10 is usually too narrow, unless the bands are inverted, so it needn't be nearer the real one than the gap without."], "caution": "Some of these results are doubtful; see the notes after them.", "values": {"formation_energy_eV_per_atom": -1.357, "energy_above_hull_meV_per_atom": 29, "cohesive_energy_eV_per_atom": 4.17, "band_gap_eV": 0.46, "gap_is_direct": false, "least_direct_gap_eV": 0.53, "density_g_per_cm3": 6.32, "volume_Å3_per_atom": 33.76, "magnetic_order": "none", "formation_energy_with_spin_orbit_eV_per_atom": -1.35, "band_gap_with_spin_orbit_eV": 0.23, "least_direct_gap_with_spin_orbit_eV": 0.3, "dimensions_of_bonding": 3, "is_polar": true, "nearest_neighbours_Å": {"Zn–Te": 2.57, "Hf–Te": 2.84, "Ba–Te": 3.38}, "neighbours": {"Ba1": "8 Te at 3.40 to 4.01 Å", "Ba2": "8 Te at 3.38 to 3.90 Å", "Zn": "4 Te (1 at 2.57, 2 at 2.65 and 1 at 2.86 Å) [ZnTe₄, with angles of 99, 101, 112 and 119°]", "Hf": "6 Te at 2.84 to 2.97 Å [HfTe₆ octahedron, angles 84 to 98°]", "Te1": "2 Zn at 2.65 Å (112° apart), 1 Hf at 2.95 Å and 2 Ba at 3.90 and 4.01 Å", "Te2": "2 Hf at 2.92 Å (98° apart) and 3 Ba (1 at 3.50 and 2 at 3.54 Å)", "Te3": "1 Zn at 2.86 Å, 2 Hf at 2.97 Å and 3 Ba (1 at 3.64 and 2 at 3.72 Å)", "Te4": "1 Hf at 2.84 Å and 4 Ba (2 at 3.46 and 2 at 3.48 Å)", "Te5": "1 Zn at 2.57 Å and 4 Ba (2 at 3.38 and 2 at 3.40 Å)"}, "shortest_distances_of_other_pairs_Å": {"Zn–Hf": 3.78}, "lowest_mixture_of_other_formulas": [{"formula": "BaHfTe3", "space_group": "Pnma", "share_of_atoms": 0.556, "formation_energy_eV_per_atom": -1.436, "structure_is_from": "our own calculations"}, {"formula": "BaTe", "space_group": "Fm-3m", "share_of_atoms": 0.222, "formation_energy_eV_per_atom": -2.114, "structure_is_from": "the Materials Project"}, {"formula": "ZnTe", "space_group": "F-43m", "share_of_atoms": 0.222, "formation_energy_eV_per_atom": -0.534, "structure_is_from": "the Materials Project"}], "energy_above_that_mixture_meV_per_atom": 29}, "structure": {"cell": {"a": 4.392, "b": 19.973, "c": 13.856}, "sites": [["Ba", "4a", 0, 0.1148, 0], ["Ba", "4a", 0, 0.1264, 0.3775], ["Zn", "4a", 0, 0.439, 0.2494], ["Hf", "4a", 0, 0.206, 0.6738], ["Te", "4a", 0, 0.0601, 0.6423], ["Te", "4a", 0, 0.2882, 0.0351], ["Te", "4a", 0, 0.3036, 0.3179], ["Te", "4a", 0, 0.348, 0.6858], ["Te", "4a", 0, 0.4998, 0.4125]], "relaxed_in": "r²SCAN+rVV10", "before_relaxation": {"source": "a calculated one from the Alexandria database", "space_group": "Cmc2_1", "cell": {"a": 4.424, "b": 20.433, "c": 13.987}, "sites": [["Ba", "4a", 0, 0.1158, 0], ["Ba", "4a", 0, 0.1254, 0.3788], ["Zn", "4a", 0, 0.4357, 0.2488], ["Hf", "4a", 0, 0.207, 0.6736], ["Te", "4a", 0, 0.0644, 0.6403], ["Te", "4a", 0, 0.287, 0.0352], ["Te", "4a", 0, 0.3022, 0.3173], ["Te", "4a", 0, 0.3466, 0.6863], ["Te", "4a", 0, 0.4981, 0.411]]}}, "notes_on_the_results": {"notes": ["With a gap as narrow as this crystal's, r²SCAN+rVV10 can put the wrong valley lowest, as it does in Ge.", "Through its 8 Te, Ba1 shares faces with 3 Ba, edges with 3 Ba, 2 Zn and 3 Hf, and corners with 4 Ba, 2 Zn and 3 Hf. Through its 8 Te, Ba2 shares faces with 3 Ba and 1 Hf, edges with 3 Ba and 2 Hf, and corners with 4 Ba, 5 Zn and 2 Hf. Through its 4 Te, Zn shares edges with 2 Ba and 2 Hf, and corners with 7 Ba and 2 Zn (Zn–Te–Zn 112°). Through its 6 Te, Hf shares a face with 1 Ba, edges with 5 Ba, 2 Zn and 2 Hf, and corners with 5 Ba.", "No moments survive from a start with parallel spins.", "The band gap is indirect, from Γ to the zone-boundary point k = (0, 1, 0). The least direct gap lies at Γ. Here k is in the reciprocal axes of the conventional cell.", "In r²SCAN+rVV10, a gap as narrow as this crystal's is often half the real one, or less."], "on_the_method": {"known_error": "On compounds with a large volume per atom in our tests, it missed measured formation enthalpies by 0.06 eV per atom and volumes by 1.7% on average. Its competing phases and elements may have used any of our builds. Put on one zero, their energies agreed within 0.13 meV per atom in nine of ten, but about one magnetic run in fifty ended in another state."}}, "run_times": {"relaxation_and_ground_state": ["The learned potential PET-MAD, first guess at the structure, which DFT may not use (18 atoms): 14 s on 4 vCPUs (AMD EPYC).", "r²SCAN+rVV10 single point, 2 runs (18 atoms, 20 k-points): 20 s and 48 s (spin-polarised) on 4 vCPUs (AMD EPYC).", "r²SCAN+rVV10 single point (18 atoms, 80 k-points): 24 s on 16 vCPUs (AMD EPYC).", "r²SCAN+rVV10 relaxation (18 atoms, 40 k-points, 8 steps): 35 s on 16 vCPUs (AMD EPYC).", "r²SCAN+rVV10 single point with band energies, 2 runs (18 atoms, 80 k-points): 33 s (bands at 17 k-points) and 43 s (bands at 66 k-points) on 16 vCPUs (AMD EPYC).", "r²SCAN+rVV10+SOC single point with band energies (18 atoms, 20 k-points, bands at 9 k-points): 42 s on 16 vCPUs (AMD EPYC).", "Together these used 53 vCPU-minutes."]}}